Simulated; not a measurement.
{"formula": "ZnGeAs2", "space_group": "I-42d", "property": "relaxed structure and ground state", "method": {"name": "BEEF-vdW", "program": "VASP 6.6.1", "in_general": "The crystal is relaxed with density functional theory in VASP, a plane-wave PAW code, using BEEF-vdW, a nonlocal van der Waals functional that was trained on molecules, solids and surfaces, with spin. DFT starts from a learned potential's guess (PET-MAD or PET-OMat) where that lies near the starting structure, and from the starting structure too where the guess goes far. A few collinear magnetic orders are tried wherever a moment survives, and the relaxation keeps the starting symmetry unless such an order lowers it. All this is at 0 K, for perfectly ordered crystals, without zero-point energy, spin–orbit coupling or a Hubbard U. VASP gives the energies, forces and stresses, and our own optimiser moves the atoms and the cell, with the stress corrected for the finite cutoff."}, "values": {"volume_Å3_per_atom": 23.99, "density_g_per_cm3": 4.98, "formation_energy_eV_per_atom": -0.166, "band_gap_eV": 0.0, "magnetic_order": "none"}, "structure": {"cell": {"a": 5.793, "c": 11.438}, "sites": [["Zn", "4a", 0, 0, 0], ["Ge", "4b", 0, 0, 0.5], ["As", "8d", 0.251, 0.25, 0.125]], "relaxed_in": "BEEF-vdW", "starting_structure": "a measured one from the Crystallography Open Database", "before_relaxation": {"space_group": "I-42d", "cell": {"a": 5.67, "c": 11.15}, "sites": [["Zn", "4a", 0, 0, 0], ["Ge", "4b", 0, 0, 0.5], ["As", "8d", 0.264, 0.25, 0.125]]}}, "measured": ["Measured at an unlisted temperature: a = 5.670 Å and c = 11.150 Å (Pfister, Acta Crystallographica 11, 221, 1958; COD 2310650). The relaxed volume is 7.1% larger. In the measured cell, the relaxed fractional coordinates put every atom within 0.08 Å of its measured place."], "notes_on_the_results": {"notes": ["Relaxed ZnGeAs₂: space group I-42d, 8 atoms in the primitive cell, 23.99 Å³ per atom, 4.98 g/cm³", "Neighbours: Zn has 4 As at 2.50 Å [ZnAs₄ tetrahedron]. Ge has 4 As at 2.49 Å [GeAs₄ tetrahedron]. As has 2 Ge at 2.49 Å and 2 Zn at 2.50 Å.", "Formation energy: −0.166 eV per atom, from hcp Zn (space group P6_3/mmc), Ge (space group Fd-3m) and grey As (space group R-3m).", "Magnetism: no moments survive from a start with parallel spins.", "Band gap (BEEF-vdW): none, or under 0.05 eV, as the valence and conduction bands touch or nearly do. They are at most 0.01 eV apart, and the search goes no further. The density of states at the Fermi level, averaged over about 0.1 eV, is under 0.02 per eV per atom."]}, "run_times": {"this_calculation": ["VASP, BEEF-vdW single point, 2 runs (8 atoms): 49 s (32 k-points, spin-polarised, light settings) and 78 s (245 k-points) on 16 vCPUs (AMD EPYC).", "The learned potential PET-OMat, finite-difference Hessian to precondition DFT's relaxation (8 atoms): 10 s on 4 vCPUs (AMD EPYC).", "VASP, BEEF-vdW relaxation (8 atoms, 147 k-points, 3 steps): 2.7 min on 16 vCPUs (AMD EPYC).", "VASP, BEEF-vdW single point with band energies (8 atoms, 245 k-points, bands at 297 k-points): 6.0 min on 16 vCPUs (AMD EPYC).", "Together these used 2.9 vCPU-hours."]}}